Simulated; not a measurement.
{"formula": "Y3Co2", "space_group": "Pnnm", "property": "plasma frequency and Fermi velocity", "method": {"name": "r²SCAN", "program": "The DFT code and BoltzTraP2 26.3.1", "known_error": "In our tests on 28 metals, its plasma frequencies missed the measured ones by 13% in the median and were mostly too high, most of all in the magnets Fe and FeSn, at 1.7 and 2.6 times the measured."}, "notes": ["BoltzTraP2 interpolated the bands from 1295 irreducible k-points. The sums over the Fermi surface are at 300 K, without spin–orbit coupling, averaged over magnetic domains. The plasma frequency is Drude's, unscreened. All electrons are taken to have one mean free path λ, which isn't calculated. Correlations that make electrons heavier are left out.", "These are the figures of the magnetic order that is given, and can change much with that order.", "The remaining notes are on the crystal's structure and ground state.", "r²SCAN puts the magnetic metals Cr, Fe and Co too low in energy beside many of their compounds, so one that has been made can seem unstable, most of all where that element is among its competing phases.", "r²SCAN can give a metal moments that are too large, or that the real one lacks, and can choose the wrong order."], "caution": "The crystal's structure or ground state is in some doubt; see the notes after the results.", "structure": {"cell": {"a": 9.495, "b": 12.102, "c": 4.039}, "sites": [["Y", "4g", 0.0685, 0.1387, 0], ["Y", "4g", 0.1302, 0.6149, 0], ["Y", "4g", 0.3088, 0.8777, 0], ["Co", "4g", 0.3483, 0.2779, 0], ["Co", "4g", 0.3911, 0.4619, 0]], "relaxed_in": "r²SCAN", "starting_structure": "a measured one from the Crystallography Open Database"}, "values": {"plasma_frequency_eV": 1.08, "rms_fermi_velocity_1e5_m_per_s": 1.26, "resistivity_times_mean_free_path_1e-16_ohm_m2": 60.3, "lowest_plasma_frequency_eV": 0.99, "highest_plasma_frequency_eV": 1.14, "resistivity_times_mean_free_path_along_best_axis_1e-16_ohm_m2": 56.8, "resistivity_times_mean_free_path_along_worst_axis_1e-16_ohm_m2": 66.8, "spin_polarisation_of_current_percent": -35}, "ground_state": {"method": "r²SCAN", "program": "dft", "energy_above_hull_meV_per_atom": 51, "magnetic_order": "ferrimagnetic", "kind_of_order_is_decided_in_this_method": false}, "notes_on_the_results": {"notes": ["The plasma frequency is 1.14 eV along c, 1.10 along b and 0.99 along a, with a root mean square of 1.08.", "The resistivity times λ is 56.8 × 10⁻¹⁶ Ω m² along c, 58.2 along b and 66.8 along a, with a harmonic mean of 60.3.", "The mean plasma frequency is 0.61 eV for the majority spin and 0.89 eV for the minority spin, which add in squares. In these sums the two spins have 0.40 and 0.25 states per eV and atom, with root-mean-square velocities of 0.91 and 1.66 × 10⁵ m/s. With one relaxation time, the current's spin polarisation is 35%, in favour of the minority spin.", "The remaining notes are on the crystal's structure and ground state.", "The magnetic order is undecided, since the lowest states are too close to rank with confidence.", "In its magnetic order, a distortion shifts atoms by up to 0.04 Å, which is averaged out in the structure that is given."]}, "run_times": {"this_property": ["r²SCAN single point with band energies, 23 runs (40 atoms, 120 k-points, spin-polarised): from 4.1 min (bands at 28 k-points) to 8.2 min (bands at 160 k-points) on 16 vCPUs, summing to 2.5 h.", "BoltzTraP2, band interpolation and Boltzmann transport, 5 runs (40 atoms): from 4 s (43 bands, 28 irreducible k-points) to 15 s (44 bands, 1,295 irreducible k-points) on 4 vCPUs, summing to 35 s.", "Together these used 41 vCPU-hours."]}}